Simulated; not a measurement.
{"formula": "Rb3NpS4", "space_group": "P2/c", "property": "magnetic ordering temperature, exchange couplings and magnons", "method": {"name": "r²SCAN+rVV10 fit to collinear orders' energies, with a classical Monte Carlo", "program": "The DFT code and UppASD 6.0.2", "known_error": "Our tests had too few crystals with such spins to give its error."}, "notes": ["These values belong to the calculated collinear order, which may well not be the real one, and another order would have others.", "The couplings are from the energies of collinear orders, with the relaxed crystal held. 14 runs were made, in cells of up to 32 atoms. The k-meshes have 20 to 40 points.", "The Curie–Weiss temperature is much rougher than an ordering temperature, and can have the wrong sign where couplings compete.", "With the same couplings, quantum spins S would have mean-field and Curie–Weiss temperatures (S + 1)/S times as large as these classical ones.", "The remaining notes are on the crystal's structure and ground state.", "A partly filled 5f shell has several states in r²SCAN, and a calculation can end in one that is up to 0.1 eV per atom above the lowest, with another gap and another ranking of the magnetic orders.", "The ground state's moments on neptunium are the spins alone, without the orbital moments that spin–orbit coupling brings. The real moments on neptunium, and their order, may be quite different, or they may vanish.", "r²SCAN puts the filled 5f levels of neptunium too high and the empty ones too low, so the real gap may be much wider than r²SCAN's.", "r²SCAN+rVV10 can choose the wrong magnetic order, or give one to a crystal that really has none."], "caution": "Some of these results are doubtful; see the notes after them.", "values": {"neel_temperature_K": null}, "structure": {"cell": {"a": 8.036, "b": 9.012, "c": 7.219, "beta": 109.18}, "sites": [["Rb", "2e", 0, 0.1071, 0.25], ["Rb", "2e", 0, 0.6128, 0.25], ["Rb", "2f", 0.5, 0.3902, 0.25], ["Np", "2f", 0.5, 0.8858, 0.25], ["S", "4g", 0.2864, 0.3119, 0.5524], ["S", "4g", 0.3186, 0.0985, 0.0023]], "relaxed_in": "r²SCAN+rVV10", "starting_structure": "a calculated one from the Alexandria database"}, "ground_state": {"method": "r²SCAN+rVV10", "program": "dft", "energy_above_hull_meV_per_atom": 44, "magnetic_order": "antiferromagnetic", "kind_of_order_is_decided_in_this_method": false}, "notes_on_the_results": {"notes": ["Because of the f moments of Np, none of the figures below is given as a value.", "They are fitted to E = −Σ J e·e over pairs of unit vectors, so a positive J favours parallel spins. There are 5 couplings, out to 8.0 Å, which take in those of longer bonds. Of the couplings, 3 are too small to tell from none, and taken as none. The fit misses the energies by 0.16 meV per spin, where those energies span 100 meV per spin. The spins are Np 2.0 μB, by the orders' net moments. Spin–orbit coupling is left out, and the functional describes the f moments of Np badly, so what follows may be far from the truth.", "The chief couplings in meV, each with the first atom's number of such neighbours: Np–Np +51.2 (2 at 4.16 Å), +14.8 (2 at 7.22 Å).", "All of one atom's couplings add up to: Np +132 meV.", "In the model this order is stable against every small turn, so no spiral, canting or other order lies lower.", "In a classical Monte Carlo (UppASD) it orders at 16 K, against 511 K in mean field. Its couplings of over a twentieth of the strongest join the spins only into chains. The Monte Carlo's figure then rests on what little holds the order together, and on the shape of the sample that was simulated, so it isn't given as a value. Whether and where the real crystal orders would also depend on quantum fluctuations and on the anisotropy, which is left out. The Curie–Weiss temperature is +511 K for these classical spins.", "Magnons, by UppASD's linear spin-wave theory without anisotropy: their band is 206 meV wide, and a softer mode lies below the long waves, so no speed is given for them.", "The remaining notes are on the crystal's structure and ground state.", "The magnetic order is undecided, since the lowest states are too close to rank with confidence.", "The ground state's band edges weren't searched for again with spin–orbit coupling, so its gap with that may be too wide."]}, "run_times": {"this_property": ["r²SCAN+rVV10 single point, 14 runs (spin-polarised): from 28 s (16 atoms, 40 k-points) to 4.3 min (32 atoms, 24 k-points) on 16 vCPUs, summing to 30 min.", "UppASD, classical Heisenberg Monte Carlo temperature scan with the model's ground state and spin waves (4 spins and 8 couplings per cell, supercells of some thousands of spins): 24 s on 16 vCPUs (AMD EPYC).", "Together these used 8.0 vCPU-hours."]}}